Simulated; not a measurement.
{"formula": "MnPd3Ga2", "space_group": "P4/mmm", "property": "Bader charges", "method": {"name": "r²SCAN, with Bader's analysis of the density", "program": "our DFT code", "known_error": "In our tests on over 100 crystals, our DFT code's and VASP's mean charges of an element differed by 0.01 e in the median, and by about 0.3 e at most, in perchlorates, where our DFT code's match a calculation with all the electrons."}, "notes": ["Sites are numbered by element in the order of the structure's list, and are given only where an element's atoms differ by 0.05 e or more.", "A Bader charge is not an oxidation state: in a salt it's usually smaller, and in an alloy it also counts how the atoms share the space.", "Our own script averages the atoms' charges, and gives any maximum of the density on a bond between two like atoms of a non-metal or metalloid to those atoms.", "Electrons between the atoms, as in an electride, count as an atom's unless the density has a maximum there.", "The remaining notes are on the crystal's structure and ground state.", "r²SCAN can give a metal moments that are too large, or that the real one lacks, and can choose the wrong order."], "structure": {"cell": {"a": 2.998, "c": 9.782}, "sites": [["Mn", "1a", 0, 0, 0], ["Pd", "1d", 0.5, 0.5, 0.5], ["Pd", "2h", 0.5, 0.5, 0.1792], ["Ga", "2g", 0, 0, 0.3357]], "relaxed_in": "r²SCAN", "starting_structure": "a calculated one from the Alexandria database"}, "values": {"mean_charges_e": {"Mn": 0.82, "Pd": -0.66, "Ga": 0.57}, "charges_of_unlike_sites_e": {"Pd1": -0.57, "Pd2": -0.7}, "mean_basin_volumes_Å3": {"Mn": 11.9, "Pd": 17.4, "Ga": 11.9}}, "ground_state": {"method": "r²SCAN", "program": "our DFT code", "energy_above_hull_meV_per_atom": 58, "magnetic_order": "antiferromagnetic"}, "run_times": {"this_property": ["Our DFT code, r²SCAN single point with Bader charges (12 atoms, 512 k-points, spin-polarised): 16 s on 16 vCPUs (Intel Xeon)."]}}